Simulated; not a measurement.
{"formula": "ErCuW2O8", "space_group": "P-1", "property": "electric field gradients and quadrupole couplings", "method": {"name": "r²SCAN", "program": "our DFT code", "known_error": "In our tests on 74 crystals, 83 quadrupole couplings of various elements lay typically 10% from the measured ones, and within 25% four times in five, though small ones can be far off."}, "notes": ["The gradients are for atoms at rest. Vzz is the tensor's principal value of largest size. A coupling is the size of eQVzz/h, for the isotope's tabulated quadrupole moment Q (Stone, IAEA, INDC(NDS)-0833, 2021). A site's number counts its element's sites in the structure's order.", "Spin–orbit coupling is left out, which can move the gradients at and beside W. In our tests it moved some heavy elements' by next to nothing, and Bi's in Bi₂Se₃ by over half.", "We haven't compared a gradient at W with measurement, so the known error doesn't cover it.", "Any hyperfine field from the 4f moments of Er is left out.", "The remaining notes are on the crystal's structure and ground state.", "Er is calculated as trivalent, with its 4f electrons held in the core, so their moment and levels are left out. Its PAW file is pslibrary's, regenerated with an added f projector that was set by agreement with VASP.", "r²SCAN binds monovalent Cu in oxides too weakly against divalent Cu and the metal, by about 0.1 eV for each Cu atom in our test against measurement. So it makes Cu₂O unstable against CuO and Cu, though the real one is stable.", "r²SCAN puts Cu's and Ag's filled d levels too high, so such a compound's gap is typically 0.8 to 1.5 eV too narrow, and can close.", "The ground state's values with spin–orbit coupling are our DFT code's without it, plus the changes that VASP finds in r²SCAN, since our DFT code can't add it with our PAW files that hold 4f electrons in the core."], "caution": "Some of these results are doubtful; see the notes after them.", "structure": {"cell": {"a": 5, "b": 5.997, "c": 5.982, "alpha": 109.71, "beta": 91.67, "gamma": 113.66}, "sites": [["Er", "1a", 0, 0, 0], ["Cu", "1f", 0.5, 0, 0.5], ["W", "2i", 0.2437, 0.4808, 0.6731], ["O", "2i", 0.0054, 0.2538, 0.7901], ["O", "2i", 0.0334, 0.6953, 0.6705], ["O", "2i", 0.4554, 0.2955, 0.525], ["O", "2i", 0.4869, 0.2628, 0.0689]], "relaxed_in": "r²SCAN", "starting_structure": "a calculated one from the Materials Project"}, "values": {"sites": {"Er": {"Vzz_1e21_V_per_m2": null}, "Cu": {"Vzz_1e21_V_per_m2": -8.69, "asymmetry": 0.35, "Vzz_axis": "towards a neighbouring O", "isotope": "63Cu", "quadrupole_coupling_size_MHz": 46.2, "highest_NQR_line_MHz": 23.6}, "W": {"Vzz_1e21_V_per_m2": 20.1, "asymmetry": 0.73}, "O1": {"Vzz_1e21_V_per_m2": -0.9, "asymmetry": 0.96, "isotope": "17O", "quadrupole_coupling_size_MHz": 0.554, "highest_NQR_line_MHz": 0.148}, "O2": {"Vzz_1e21_V_per_m2": 2.75, "asymmetry": 0.76, "isotope": "17O", "quadrupole_coupling_size_MHz": 1.7, "highest_NQR_line_MHz": 0.469}, "O3": {"Vzz_1e21_V_per_m2": 4.1, "asymmetry": 0.75, "isotope": "17O", "quadrupole_coupling_size_MHz": 2.54, "highest_NQR_line_MHz": 0.7}, "O4": {"Vzz_1e21_V_per_m2": -1.56, "asymmetry": 0.55, "isotope": "17O", "quadrupole_coupling_size_MHz": 0.963, "highest_NQR_line_MHz": 0.275}}}, "ground_state": {"method": "r²SCAN", "program": "our DFT code", "energy_above_hull_meV_per_atom": 23, "magnetic_order_without_4f_moments": "none"}, "notes_on_the_results": {"notes": ["In 10²¹ V/m², Vzz comes out as +15.4 (asymmetry 0.78) at Er. That isn't given as a value, since the 4f electrons are frozen as a round shell, which leaves out their own gradient.", "By Löwdin's projections, Cu's d orbitals hold 9.69 electrons, and dxy + dx²−y² − (dxz + dyz)/2 − dz² is +0.24, with z along the axis of Vzz. These counts move charge from anions to cations, so they compare only between sites with like neighbours, and to about 0.03 electron. A positive imbalance makes Vzz more positive, but uneven p orbitals, which aren't counted, often outweigh it.", "Where the asymmetry is near 1, Vzz's sign and axis say little.", "The remaining notes are on the crystal's structure and ground state.", "Another structure of this formula, one from the Materials Project in space group P2/c, lies 9 meV per atom below the crystal."]}, "run_times": {"this_property": ["Our DFT code, r²SCAN single point with electric field gradients (12 atoms, 288 k-points): 11 s on 16 vCPUs (AMD EPYC).", "Our DFT code, r²SCAN single point (12 atoms, 288 k-points): 18 s on 16 vCPUs (AMD EPYC).", "Together these used 7.7 vCPU-minutes."]}}